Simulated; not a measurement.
{"material": "Cmce Ga(111) on I4₁md TaAs(101)", "family": "joints between two conductors", "design": {"substrate": "TaAs", "film": "Ga", "fit": 1}, "method": "One abrupt interface between two stoichiometric slabs in vacuum, at 0 K, with the film strained to the substrate. Indices are on the axes of each space group's standard setting. Each crystal was relaxed beforehand in r²SCAN+rVV10 in VASP. The learned potential PET-MAD ranked its faces and endings, and with D3 chose the arrangement, and but for magnetic metals and some other magnets set the film's thinning and inner displacements and each slab's far face, which DFT holds as they are. r²SCAN+rVV10 in our DFT code (PAW, 480 eV, dipole correction) relaxed up to 6 Å on each side of the interface, and the same atoms of each slab alone, for up to three pairs of endings. The values are those of the pair with the highest work of separation less the cost of its two cuts, which is the potential's less what the bare slabs gain in DFT.", "check_against_measurements": {"summary": "The works were compared with published values for 30 pairs. The 6 pairs of solid elements, whose values rest on estimated surface energies, were 0.27 J/m² off (root mean square), but the 24 of a metal on a carbide, nitride or boride, mostly measured as liquid drops and then raised by 28% (the median by which the solid metals' calculated surface energies exceed their liquids' measured surface tensions), were 1.3 J/m² too high on average, and their differences hardly beat predicting none (1.15 against 1.26 J/m²). The work functions of 41 faces, nearly all of elements, were 0.31 eV off, and 0.11 eV too low on average. Works between other compounds, and the distance, are unchecked. About a fifth of the library was added after this comparison: most of its magnets, ordered alloys and semimetals, every crystal of over 24 atoms, and those with Pr, Nd or a noble gas.", "properties": {"work of separation": {"bar": "missed, with an error in a change of 1.18 J/m², against a bar of 0.45 and 1.44 for predicting no change", "least_change_taken_as_resolved": "1.45 J/m²"}, "contact potential": {"bar": "missed, with an error in a change of 0.41 eV, against a bar of 0.30 and 0.82 for predicting no change", "least_change_taken_as_resolved": "0.45 eV"}}}, "warnings": ["Nothing tests how far the two crystals would react in time, or whether this interface could be grown. Other faces, endings or oxygen contents can give very different values."], "caution": "Some of these results are doubtful; see the notes after them.", "substrate": {"formula": "TaAs", "space_group": "I4_1md", "lattice_lengths_A": [3.437, 3.437, 11.67], "face": "(101)", "cells_in_the_ending": 1, "outer_planes_before_relaxing": "As, Ta at 0.6 Å, Ta at 1.4 Å, As at 2.5 Å", "on_the_relaxed_bare_face": "each element's outermost atom lies at a depth of 0.0 Å for As and 0.7 Å for Ta", "bare_work_function_eV": 4.69}, "film": {"formula": "Ga", "space_group": "Cmce", "lattice_lengths_A": [4.465, 7.564, 4.483], "face": "(111)", "cells_in_the_ending": 1, "outer_planes_before_relaxing": "Ga, Ga at 0.5 Å, Ga at 0.9 Å, Ga at 1.4 Å", "note": "The lattice lengths are the unstrained crystal's, and the bare levels the strained film's.", "bare_work_function_eV": 4.38}, "fit": "4 cells of Ga(111) on 5 of TaAs(101), with [11-2] along [1-1-1], in 104.5 Å² and 144 atoms; the film is strained by +4.4% and −3.5% in the plane and +0.1% along its normal", "values": {"work_of_separation_J_per_m2": 2.41, "shortest_distance_across_A": 2.44, "contact_potential_eV": -0.31}, "standard_errors": {}, "definitions": {"work_of_separation_J_per_m2": "The energy to part the interface into two relaxed slabs, with the film still strained.", "shortest_distance_across_A": "The shortest distance between an atom of the substrate and one of the film.", "contact_potential_eV": "The film's work function less the substrate's, on the bare faces that join."}, "search": ["the learned potential PET-MAD, with D3's dispersion, relaxed 32 placings of 2 pairs of endings, and has a work of separation of 2.48 J/m² for this one", "TaAs ends, before relaxing and in one cell of its face, in As, Ta at 0.6 Å, Ta at 1.4 Å, As at 2.5 Å", "Ga ends, before relaxing and in one cell of its face, in Ga, Ga at 0.5 Å, Ga at 0.9 Å, Ga at 1.4 Å"], "other_endings": ["in the same DFT with TaAs ending in As, As at 0.8 Å, Ta at 1.4 Å, Ta at 2.2 Å, which ranks 0.88 J/m² behind: contact potential −1.08 eV and work of separation 1.64 J/m², with a bare work function of 5.46 eV for TaAs and Ga–As nearest across (its joined cell's furthest atom, of Ga, moved 0.69 Å)"], "bonding": "shortest distance across 2.44 Å (Ga–As, the film's atom first); contacts within 1.17 times their covalent radii and 0.7 Å of both atoms' shortest: Ga–As 5.7 per nm² at 2.44–2.70 Å, Ga–Ta 19.1 per nm² at 2.65–3.14 Å", "structure": {"cell_A": [[1.719, 6.083, 0.0], [-15.468, 6.083, 0.0], [0.0, 0.0, 38.4]], "symbols": "As Ta Ta As As Ta Ta As As Ta Ta As As Ta Ta As As Ta Ta As As Ta Ta As As Ta Ta As As Ta Ta As As Ta Ta As As Ta Ta As As Ta Ta As As Ta Ta As As Ta Ta As As Ta Ta As As Ta Ta As As Ta Ta As As Ta Ta As As Ta Ta As As Ta Ta As As Ta Ta As Ga Ga Ga Ga Ga Ga Ga Ga Ga Ga Ga Ga Ga Ga Ga Ga Ga Ga Ga Ga Ga Ga Ga Ga Ga Ga Ga Ga Ga Ga Ga Ga Ga Ga Ga Ga Ga Ga Ga Ga Ga Ga Ga Ga Ga Ga Ga Ga Ga Ga Ga Ga Ga Ga Ga Ga Ga Ga Ga Ga Ga Ga Ga Ga", "substrate_atoms": 80, "positions_from_the_learned_potential_A": [[-10.33, 8.03, 7.42], [-13.75, 5.92, 8.73], [-12.03, 8.44, 9.39], [-10.31, 10.39, 9.91], [-10.31, 7.12, 10.88], [-12.03, 10.81, 11.9], [-12.03, 7.54, 12.76], [-10.31, 9.41, 13.29], [-10.31, 6.13, 14.11], [-12.03, 9.84, 15.22], [-12.04, 6.55, 16.03], [-10.32, 8.43, 16.57], [-12.05, 11.24, 17.45], [-12.04, 8.86, 18.5], [-12.04, 5.47, 19.39], [-10.27, 7.43, 19.8], [-6.9, 8.03, 7.42], [-10.31, 5.92, 8.73], [-8.6, 8.44, 9.39], [-8.59, 4.31, 9.91], [-6.88, 7.12, 10.88], [-10.31, 4.73, 11.9], [-8.59, 7.54, 12.76], [-6.87, 9.41, 13.29], [-6.87, 6.13, 14.11], [-8.6, 9.83, 15.21], [-8.59, 6.55, 16.03], [-6.87, 8.43, 16.56], [-10.32, 5.14, 17.42], [-8.58, 8.84, 18.47], [-8.57, 5.51, 19.32], [-6.83, 7.41, 19.8], [-3.46, 8.03, 7.42], [-6.87, 5.92, 8.73], [-5.16, 8.44, 9.39], [-5.15, 4.31, 9.91], [-3.44, 7.12, 10.88], [-6.88, 4.73, 11.9], [-5.16, 7.54, 12.76], [-5.16, 3.33, 13.29], [-3.44, 6.13, 14.11], [-6.88, 3.75, 15.19], [-5.16, 6.56, 16.01], [-5.15, 2.35, 16.55], [-6.86, 5.15, 17.4], [-6.85, 2.77, 18.46], [-5.11, 5.47, 19.33], [-3.49, 7.43, 19.87], [-13.77, 8.03, 7.42], [0.0, 5.92, 8.73], [-0.0, 2.36, 9.39], [-13.75, 10.39, 9.91], [-13.75, 7.12, 10.88], [-0.0, 4.73, 11.9], [0.0, 1.46, 12.76], [-13.75, 9.41, 13.29], [-13.75, 6.13, 14.11], [0.0, 3.75, 15.2], [0.0, 0.48, 16.03], [-13.75, 8.43, 16.58], [0.01, 5.15, 17.39], [0.01, 2.79, 18.5], [-13.82, 11.59, 19.39], [-13.73, 7.4, 19.81], [-1.74, 1.95, 7.42], [-3.44, 5.92, 8.73], [-3.44, 2.36, 9.39], [-1.72, 4.31, 9.91], [-1.72, 1.04, 10.88], [-3.44, 4.73, 11.9], [-3.44, 1.46, 12.76], [-1.72, 3.33, 13.29], [0.0, 6.13, 14.11], [-3.43, 3.75, 15.19], [-1.71, 6.56, 16.02], [-1.72, 2.36, 16.58], [-3.44, 5.16, 17.37], [-3.48, 2.79, 18.47], [-1.74, 5.57, 19.25], [-1.75, 1.36, 19.74], [-5.65, 7.68, 30.94], [-3.92, 4.07, 30.98], [-6.08, 5.27, 30.91], [-5.27, 2.14, 29.84], [-5.14, 4.4, 28.47], [-6.4, 6.74, 28.21], [-4.54, 8.2, 27.46], [-7.41, 4.59, 27.08], [-3.16, 5.62, 24.78], [-5.05, 2.11, 25.21], [-3.75, 3.49, 23.37], [-5.4, 6.93, 24.07], [-6.53, 3.36, 23.3], [-5.15, 5.43, 22.07], [-6.83, 8.03, 22.19], [-6.9, 3.93, 20.86], [-3.07, 1.59, 30.94], [0.38, 4.07, 30.98], [-1.79, 5.27, 30.91], [-0.97, 2.14, 29.84], [-0.84, 4.4, 28.47], [-2.1, 6.74, 28.21], [-1.96, 2.12, 27.46], [-3.11, 4.59, 27.08], [-0.6, 0.8, 25.65], [-1.68, 3.21, 25.0], [0.3, 4.63, 24.39], [-1.1, 6.99, 24.04], [-3.19, 4.03, 20.92], [-13.95, 11.32, 22.23], [-3.44, 1.36, 21.65], [-0.41, 4.07, 20.98], [-14.24, 7.68, 30.94], [-10.79, 10.15, 30.98], [-12.96, 11.35, 30.91], [-12.14, 8.22, 29.84], [-12.02, 10.48, 28.47], [-14.99, 6.74, 28.21], [-13.14, 8.2, 27.46], [1.18, 4.59, 27.08], [-11.71, 6.97, 25.68], [-12.78, 9.46, 25.27], [-10.81, 10.82, 24.57], [-14.19, 6.74, 24.03], [-13.17, 8.8, 22.89], [-12.02, 5.3, 22.18], [0.11, 1.69, 21.72], [-12.12, 10.05, 20.92], [-9.94, 7.68, 30.94], [-8.22, 4.07, 30.98], [-10.38, 5.27, 30.91], [-7.85, 8.22, 29.84], [-9.44, 4.4, 28.47], [-10.7, 6.74, 28.21], [-8.84, 8.2, 27.46], [-9.99, 10.67, 27.08], [-7.22, 6.98, 25.75], [-8.28, 9.47, 25.38], [-8.1, 4.79, 24.59], [-9.65, 6.92, 24.28], [-9.1, 9.14, 23.06], [-8.55, 5.82, 22.1], [-11.04, 7.66, 22.1], [-8.42, 10.03, 20.85]], "relaxed_positions_A": [[-10.33, 8.03, 7.42], [-13.75, 5.92, 8.73], [-12.03, 8.44, 9.39], [-10.31, 10.39, 9.91], [-10.31, 7.12, 10.88], [-12.03, 10.81, 11.9], [-12.03, 7.54, 12.76], [-10.31, 9.41, 13.29], [-10.31, 6.13, 14.11], [-12.03, 9.85, 15.23], [-12.04, 6.55, 16.04], [-10.32, 8.43, 16.6], [-12.05, 11.24, 17.47], [-12.05, 8.88, 18.52], [-12.04, 5.53, 19.38], [-10.27, 7.46, 19.86], [-6.9, 8.03, 7.42], [-10.31, 5.92, 8.73], [-8.6, 8.44, 9.39], [-8.59, 4.31, 9.91], [-6.88, 7.12, 10.88], [-10.31, 4.73, 11.9], [-8.59, 7.54, 12.76], [-6.87, 9.41, 13.29], [-6.87, 6.13, 14.11], [-8.6, 9.84, 15.23], [-8.59, 6.56, 16.04], [-6.87, 8.43, 16.58], [-10.33, 5.16, 17.44], [-8.58, 8.87, 18.49], [-8.58, 5.55, 19.31], [-6.83, 7.44, 19.85], [-3.46, 8.03, 7.42], [-6.87, 5.92, 8.73], [-5.16, 8.44, 9.39], [-5.15, 4.31, 9.91], [-3.44, 7.12, 10.88], [-6.88, 4.73, 11.9], [-5.16, 7.54, 12.76], [-5.16, 3.33, 13.29], [-3.44, 6.13, 14.11], [-6.88, 3.76, 15.21], [-5.16, 6.56, 16.02], [-5.15, 2.34, 16.58], [-6.87, 5.15, 17.42], [-6.85, 2.79, 18.49], [-5.11, 5.51, 19.32], [-3.48, 7.47, 19.95], [-13.77, 8.03, 7.42], [0.0, 5.92, 8.73], [-0.0, 2.36, 9.39], [-13.75, 10.39, 9.91], [-13.75, 7.12, 10.88], [-0.0, 4.73, 11.9], [0.0, 1.46, 12.76], [-13.75, 9.41, 13.29], [-13.75, 6.13, 14.11], [0.0, 3.76, 15.21], [0.0, 0.48, 16.03], [-13.76, 8.43, 16.6], [0.01, 5.15, 17.41], [0.01, 2.83, 18.53], [-13.82, 11.63, 19.37], [-13.74, 7.44, 19.89], [-1.74, 1.95, 7.42], [-3.44, 5.92, 8.73], [-3.44, 2.36, 9.39], [-1.72, 4.31, 9.91], [-1.72, 1.04, 10.88], [-3.44, 4.73, 11.9], [-3.44, 1.46, 12.76], [-1.72, 3.33, 13.29], [0.0, 6.13, 14.11], [-3.43, 3.75, 15.2], [-1.71, 6.56, 16.02], [-1.71, 2.36, 16.61], [-3.45, 5.15, 17.38], [-3.47, 2.81, 18.5], [-1.74, 5.61, 19.22], [-1.75, 1.38, 19.82], [-5.63, 7.65, 31.01], [-3.9, 4.04, 31.04], [-6.07, 5.24, 30.97], [-5.25, 2.11, 29.91], [-5.12, 4.37, 28.53], [-6.38, 6.71, 28.28], [-4.52, 8.17, 27.53], [-7.39, 4.56, 27.15], [-3.13, 5.67, 24.84], [-5.09, 2.18, 25.28], [-3.77, 3.59, 23.38], [-5.35, 6.95, 24.09], [-6.5, 3.42, 23.35], [-5.16, 5.49, 22.04], [-6.82, 8.03, 22.24], [-6.89, 3.92, 20.9], [-3.05, 1.57, 31.01], [0.4, 4.04, 31.04], [-1.77, 5.24, 30.97], [-0.95, 2.11, 29.91], [-0.83, 4.37, 28.53], [-2.09, 6.71, 28.28], [-1.95, 2.09, 27.53], [-3.1, 4.56, 27.15], [-0.57, 0.86, 25.72], [-1.7, 3.28, 25.06], [0.31, 4.7, 24.46], [-1.09, 7.09, 24.12], [-3.17, 4.1, 20.94], [-13.99, 11.37, 22.25], [-3.44, 1.46, 21.69], [-0.45, 4.14, 21.01], [-14.22, 7.65, 31.01], [-10.78, 10.13, 31.04], [-12.94, 11.32, 30.97], [-12.12, 8.19, 29.91], [-12.0, 10.46, 28.53], [-14.98, 6.71, 28.28], [-13.12, 8.17, 27.53], [1.2, 4.56, 27.15], [-11.67, 6.94, 25.75], [-12.77, 9.42, 25.32], [-10.78, 10.78, 24.64], [-14.1, 6.77, 24.15], [-13.18, 8.83, 22.89], [-12.04, 5.33, 22.2], [0.08, 1.75, 21.78], [-12.13, 10.08, 20.93], [-9.93, 7.65, 31.01], [-8.2, 4.04, 31.04], [-10.36, 5.24, 30.97], [-7.83, 8.19, 29.91], [-9.42, 4.37, 28.53], [-10.68, 6.71, 28.28], [-8.82, 8.17, 27.53], [-9.97, 10.64, 27.15], [-7.16, 6.99, 25.8], [-8.27, 9.46, 25.43], [-8.1, 4.81, 24.66], [-9.58, 6.96, 24.36], [-9.07, 9.17, 23.09], [-8.57, 5.81, 22.11], [-11.02, 7.66, 22.17], [-8.44, 10.03, 20.87]], "largest_force_eV_per_A": 0.023}, "notes_on_the_results": {"warnings": ["TaAs has few states at its Fermi level, which its faces, strain or doping can therefore move, and it's calculated without spin–orbit coupling.", "The joined cell has rearranged, moving an atom of Ga in Ga by 1.9 Å, and another search could end elsewhere.", "In the joined cell, through much of the slab of Ga, some distances between neighbours have changed by about 0.5 Å beyond any strain, so it may no longer have the structure that is named."]}, "run_times": ["structure search with the learned potential PET-MAD and D3 (144 atoms): 250 s on 16 vCPUs (Intel Xeon).", "r²SCAN+rVV10 relaxation of a slab in our DFT code, 5 runs (64 to 144 atoms): 66 to 611 s each on 16 vCPUs (AMD EPYC, Intel Xeon).", "r²SCAN+rVV10 single point of a slab in our DFT code, 2 runs (144 atoms): 354 to 432 s each on 60 vCPUs (AMD EPYC, Intel Xeon).", "r²SCAN+rVV10 single point of a slab in our DFT code, 3 runs (64 to 80 atoms): 142 to 202 s each on 16 vCPUs (AMD EPYC)."]}